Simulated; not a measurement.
{"formula": "Cu9Zn2Ga", "space_group": "P4/mmm", "property": "Bader charges", "method": {"name": "r²SCAN, with Bader's analysis of the density", "program": "our DFT code", "known_error": "In our tests on over 100 crystals, our DFT code's and VASP's mean charges of an element differed by 0.01 e in the median, and by about 0.3 e at most, in perchlorates, where our DFT code's match a calculation with all the electrons."}, "notes": ["A Bader charge is not an oxidation state: in a salt it's usually smaller, and in an alloy it also counts how the atoms share the space.", "Our own script averages the atoms' charges, and gives any maximum of the density on a bond between two like atoms of a non-metal or metalloid to those atoms.", "Electrons between the atoms, as in an electride, count as an atom's unless the density has a maximum there."], "values": {"mean_charges_e": {"Cu": -0.08, "Zn": 0.23, "Ga": 0.25}, "mean_basin_volumes_Å3": {"Cu": 12.0, "Zn": 11.7, "Ga": 12.7}}, "structure": {"cell": {"a": 3.645, "c": 10.83}, "sites": [["Cu", "1a", 0, 0, 0], ["Cu", "2e", 0, 0.5, 0.5], ["Cu", "2g", 0, 0, 0.334], ["Cu", "4i", 0, 0.5, 0.1676], ["Zn", "2h", 0.5, 0.5, 0.3345], ["Ga", "1c", 0.5, 0.5, 0]], "relaxed_in": "r²SCAN", "starting_structure": "a calculated one from the Alexandria database"}, "ground_state": {"method": "r²SCAN", "program": "our DFT code", "energy_above_hull_meV_per_atom": 5, "magnetic_order": "none"}, "run_times": {"this_property": ["Our DFT code, r²SCAN single point with Bader charges (12 atoms, 588 k-points): 51 s on 4 vCPUs (AMD EPYC)."]}}